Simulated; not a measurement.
{"formula": "Ba2SrUO6", "space_group": "P2_1/c", "property": "Seebeck coefficient against doping and temperature", "of": {"carriers": "electrons"}, "method": {"name": "Boltzmann equation at a constant relaxation time, on r²SCAN's bands with spin–orbit coupling", "program": "The DFT code and BoltzTraP2 26.3.1", "known_error": "In our only tests with gaps over 1 eV in r²SCAN, on three oxides and TiCoSb, whose gaps reach 2.2 eV, it fell short of all 14 measured coefficients, typically by a third. Our checks add no k-points between the lines that a note describes, so a value can occasionally be off by several times what they show, above all where many bands cross near an edge, as in a supercell."}, "notes": ["Each mass is that of one parabolic band with as many electrons and the same conductivity or Seebeck coefficient.", "The values without an axis are for grains of all orientations side by side. In so low a symmetry the axes are the conductivity's principal ones, which are found anew at each doping and temperature.", "While one sign of carrier conducts, the coefficient depends on how the relaxation time changes with energy, and not on its length. The second set of values has scattering in proportion to the density of states, which in doped crystals missed measurements by more, nearly always falling short, and sometimes had the wrong sign.", "The highest power factor is sought among the dopings of 10¹⁷ to 10²¹ per cm³ that give the coefficient the carriers' own sign, and leave the Fermi level within 0.5 eV of the gap.", "Doping only moves the Fermi level in the static crystal's bands, which is crude at 10²¹ per cm³. Phonon drag and polarons are left out, and whether the crystal can be so doped or so heated isn't calculated.", "The remaining notes are on the crystal's structure and ground state.", "Where empty 5f levels set the gap, that in r²SCAN can be far narrower than a hybrid functional's, and we haven't tested it against measurement.", "With spin–orbit coupling a gap in r²SCAN is usually too narrow, so it needn't be nearer the real one than the gap without."], "caution": "Some of these results are doubtful; see the notes after them.", "values": {"net_doping_per_cm3": [1e+18, 1e+19, 1e+20, 1e+21], "seebeck_coefficient_microvolt_per_K": {"300 K": [-798, -599, -400, -197], "600 K": [-804, -606, -407, -202], "900 K": [-802, -607, -408, -203]}, "seebeck_coefficient_with_scattering_by_density_of_states_microvolt_per_K": {"300 K": [-784, -586, -387, -186], "600 K": [-801, -603, -404, -199], "900 K": [-791, -606, -407, -202]}, "seebeck_coefficient_by_axis_microvolt_per_K": {"best conducting": {"300 K": [-793, -594, -396, -192], "600 K": [-802, -603, -404, -199], "900 K": [-801, -605, -406, -201]}, "second": {"300 K": [-799, -601, -402, -198], "600 K": [-805, -607, -408, -203], "900 K": [-802, -608, -409, -204]}, "third": {"300 K": [-806, -608, -409, -205], "600 K": [-809, -610, -411, -206], "900 K": [-803, -610, -411, -206]}}, "conductivity_over_relaxation_time_1e18_per_ohm_m_s": {"300 K": [9.3e-05, 0.00093, 0.0092, 0.083], "600 K": [4.6e-05, 0.00046, 0.0046, 0.042], "900 K": [3.1e-05, 0.00031, 0.0031, 0.028]}, "conductivity_over_relaxation_time_by_axis_1e18_per_ohm_m_s": {"best conducting": {"300 K": [0.00014, 0.0014, 0.014, 0.12], "600 K": [6.8e-05, 0.00068, 0.0067, 0.061], "900 K": [4.5e-05, 0.00045, 0.0044, 0.041]}, "second": {"300 K": [7.2e-05, 0.00071, 0.0071, 0.064], "600 K": [3.6e-05, 0.00036, 0.0036, 0.033], "900 K": [2.4e-05, 0.00024, 0.0024, 0.022]}, "third": {"300 K": [6.7e-05, 0.00067, 0.0067, 0.061], "600 K": [3.5e-05, 0.00035, 0.0035, 0.032], "900 K": [2.4e-05, 0.00024, 0.0024, 0.022]}}, "fermi_level_above_the_conduction_band_bottom_eV": {"300 K": [-0.22, -0.16, -0.1, -0.04], "600 K": [-0.46, -0.34, -0.22, -0.1], "900 K": [-0.7, -0.52, -0.34, -0.16]}, "conductivity_mass_in_electron_masses": {"300 K": [300, 300, 310, 340], "600 K": [610, 610, 610, 670], "900 K": [910, 910, 920, 1000]}, "seebeck_mass_in_electron_masses": {"300 K": [11, 11, 10, 9.3], "600 K": [5.6, 5.6, 5.5, 4.9], "900 K": [3.7, 3.7, 3.7, 3.3]}, "highest_power_factor_over_relaxation_time_1e10_W_per_m_K2_s": {"300 K": 0.32, "600 K": 0.17, "900 K": 0.12}, "doping_at_that_power_factor_per_cm3": {"300 K": 1e+21, "600 K": 1e+21, "900 K": 1e+21}, "seebeck_coefficient_at_that_power_factor_microvolt_per_K": {"300 K": -200, "600 K": -206, "900 K": -206}, "gap_of_these_bands_eV": 2.18}, "structure": {"cell": {"a": 6.254, "b": 6.301, "c": 10.81, "beta": 125.09}, "sites": [["Ba", "4e", 0.2578, 0.0336, 0.7491], ["Sr", "2a", 0, 0, 0], ["U", "2d", 0.5, 0, 0.5], ["O", "4e", 0.1845, 0.0302, 0.2732], ["O", "4e", 0.2782, 0.6914, 0.043], ["O", "4e", 0.3634, 0.2343, 0.0524]], "relaxed_in": "r²SCAN", "starting_structure": "a calculated one from the Materials Project"}, "ground_state": {"method": "r²SCAN", "program": "dft", "energy_above_hull_meV_per_atom": 0, "magnetic_order": "none"}, "notes_on_the_results": {"notes": ["The electrons are so heavy that they may hop rather than move in bands, which the calculation assumes.", "The bands have a gap of 2.18 eV, against a gap of 2.51 eV without spin–orbit coupling. r²SCAN puts empty f bands too low and filled ones too high, so these results would be unreliable if the narrow f bands of U lay near a band edge, which this calculation doesn't tell.", "Within 0.3 eV of their bottom, the conduction bands have minima at the zone-boundary point k = (0.5, 0, 0) (one valley) and at the zone-boundary point k = (0.5, 0.5, 0) (one valley, 0.02 eV higher). Here k is in the reciprocal axes of the conventional cell. Valleys with a barrier of under 15 meV between them count as one. Where two bands cross, the interpolation can make the crossing look like a valley.", "The electrons are so heavy that their band is probably the f band of U, so these values are unreliable.", "The sums count the calculated bands' states within 1.2 eV of the band edges, with BoltzTraP2's limit on the Fermi function's argument (fd._FD_XMAX) set to 60. For the second set, our script finds the mean squared velocity at each energy in bins of 0.005 meV, on up to eight randomly shifted k-meshes.", "BoltzTraP2 interpolated the bands from 200 k-points that symmetry leaves distinct, and misses further points near the edges by about 1 meV. The crystal's lattice planes lie up to 8.8 Å apart, so each k-point near a band edge was put on a line of 16 across the zone, at right angles to those planes. As a check, the sums were repeated with lines of half as many, and with a Fourier series that is smoother from one line to the next, each time with other random shifts. That changes the given tables of Seebeck coefficients and conductivities by 2% or less, with a coefficient's size taken as at least 86 μV/K and at most 500.", "At 900 K and light doping, the undoped crystal's own electrons and holes shrink the second set's values. Those values then hang on the gap."]}, "run_times": {"this_property": ["r²SCAN+SOC single point with band energies, 3 runs (20 atoms, 36 k-points): from 93 s (bands at 39 k-points) to 8.8 min (bands at 141 k-points) on 16 vCPUs, summing to 14 min.", "BoltzTraP2, band interpolation and Boltzmann transport, 3 runs (20 atoms, 20 bands): from 20 s (200 irreducible k-points) to 24 s (104 irreducible k-points) on 4 vCPUs (AMD EPYC), summing to 68 s.", "BoltzTraP2, band interpolation and search for valleys (20 atoms, 20 bands, 65 irreducible k-points): 2 s on 4 vCPUs (AMD EPYC).", "Together these used 3.9 vCPU-hours."]}}